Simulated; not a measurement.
{"formula": "AgAuP3", "space_group": "C2/m", "property": "surface energy and band edges", "of": {"face": "(0 0 1)", "terminations": ["2 Ag, with P at 0.15 Å beneath it as cut", "P, with 2 P at 1.29 Å beneath it as cut"]}, "method": {"name": "r²SCAN on a slab", "program": "dft"}, "notes": ["The slab's two sides differ, so its energy and stress are their means, and any pair of numbers is in the order of the terminations.", "The slab is bare and stoichiometric. A learned potential (PET-OMat) chose its cut.", "The values leave out spin–orbit coupling."], "caution": "Some of these results are doubtful; see the notes after them.", "values": {"mean_surface_energy_J_per_m2": null, "ionisation_energy_eV": null, "electron_affinity_eV": null}, "structure": {"cell": {"a": 5.829, "b": 14.81, "c": 4.727, "beta": 106.85}, "sites": [["Ag", "4e", 0.25, 0.25, 0], ["Au", "4h", 0, 0.1096, 0.5], ["P", "4i", 0.3171, 0, 0.0335], ["P", "8j", 0.1671, 0.3802, 0.681]], "relaxed_in": "r²SCAN", "starting_structure": "a calculated one, made by putting other elements into a structure from the Materials Project or the Crystallography Open Database and relaxing it with the learned potential PET-OMat", "slab": {"atoms": 50, "thickness_A": 22.6, "surface_cell": {"a": 5.83, "b": 7.96, "gamma": 68.5}}}, "ground_state": {"method": "r²SCAN", "program": "dft", "energy_above_hull_meV_per_atom": 7, "magnetic_order": "none"}, "notes_on_the_results": {"notes": ["As cut, the slab seems to have an electric field inside, from a polar cut or from charge that passes between its sides, and it wasn't relaxed. Another termination of this face needn't have one. Such a field tilts a slab's levels, and makes its energy depend on its thickness. So its figures are unreliable, and none is given as a value.", "The cut breaks 4.6 Ag–P (2.41 Å) and 2.3 P–P (2.24 Å) bonds per nm², besides 9.3 Au–P (3.12 Å) contacts, for the two new faces together.", "The remaining notes are on the crystal's structure and ground state.", "The crystal lies 7 meV per atom above another structure of this formula, one from our own calculations in space group C2/m too but with its atoms arranged differently.", "In r²SCAN, a gap as narrow as this crystal's is often half the real one, or less."], "on_the_method": {"known_error": "None applies, since it gives no value."}}, "run_times": {"this_property": ["The learned potential PET-OMat, first guess at the structure, which DFT may not use (10 atoms): 12 s on 4 vCPUs (AMD EPYC).", "The learned potential PET-OMat, screening and relaxations of candidate slabs, 3 runs (at most 128 atoms): from 1.8 min (1 face) to 6.8 min (13 faces) on 16 vCPUs (AMD EPYC), summing to 11 min.", "r²SCAN single point, 17 runs: from 12 s (20 atoms, 96 k-points) to 2.9 min (60 atoms, 49 k-points, cell with vacuum) on 16 vCPUs (AMD EPYC), summing to 19 min.", "r²SCAN single point, 5 runs: from 13 s (10 atoms, 150 k-points) to 47 s (20 atoms, 30 k-points, cell with vacuum) on 4 vCPUs (AMD EPYC), summing to 1.9 min.", "r²SCAN relaxation in a fixed cell, 10 runs (cell with vacuum): from 26 s (30 atoms, 16 k-points, 6 steps) to 2.8 min (120 atoms, 6 k-points, 7 steps) on 16 vCPUs (AMD EPYC), summing to 13 min.", "r²SCAN single point with band energies, 3 runs (cell with vacuum): from 58 s (30 atoms, 30 k-points, bands at 38 k-points) to 4.4 min (120 atoms, 8 k-points, bands at 17 k-points) on 16 vCPUs (AMD EPYC), summing to 8.6 min.", "r²SCAN single point with band energies, 2 runs (10 atoms, 90 k-points, bands at 1 k-point): 9 s each on 4 vCPUs (AMD EPYC).", "HSE06 single point with band energies (10 atoms, 90 k-points, bands at 5 k-points): 32 s on 16 vCPUs (AMD EPYC).", "HSE06 single point, 4 runs (cell with vacuum): from 38 s (20 atoms, 12 k-points) to 5.3 min (80 atoms, 4 k-points) on 16 vCPUs (AMD EPYC), summing to 11 min.", "Together these used 17 vCPU-hours.", "These runs were for 5 cuts of its faces together."]}}